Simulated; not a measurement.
{"formula": "CsMnBr3", "space_group": "P6_3/mmc", "property": "the elastic constants, and the bulk, shear and Young's moduli, in a hybrid", "method": {"name": "small strains in a hybrid, starting from the crystal as relaxed in r²SCANh", "program": "dft", "run_in": "r²SCANh", "as_run": ["The DFT code strained the relaxed crystal in r²SCANh. Its stresses aren't corrected for its coarse k-mesh, since r²SCAN may not hold this insulator's state."], "in_general": "The crystal is strained slightly along each independent direction, in the hybrid that relaxed it and its own magnetic order. Each cell's atoms are relaxed on a coarse k-mesh, and r²SCAN's change of stress on a fine one corrects for that, except in a magnetic or correlated insulator, or where a strain nearly closes r²SCAN's gap. The moduli are Hill's means at 0 K. The DFT code relaxes the crystal and each strained cell's atoms, and gives the stresses. Our own scripts combine them and fit the constants."}, "notes": ["The DFT code strained the relaxed crystal in r²SCANh. Its stresses aren't corrected for its coarse k-mesh, since r²SCAN may not hold this insulator's state."], "caution": "Some of these results are doubtful; see the notes after them.", "values": {"bulk_modulus_in_GPa": 15, "shear_modulus_in_GPa": 6, "Young's_modulus_in_GPa": 16}, "structure": {"cell": {"a": 7.692, "c": 6.483}, "sites": [["Cs", "2c", "1/3", "2/3", 0.25], ["Mn", "2a", 0, 0, 0], ["Br", "6h", 0.8391, 0.6782, 0.25]], "relaxed_in": "r²SCANh", "starting_structure": "a measured one from the Crystallography Open Database"}, "notes_on_the_results": {"notes": ["Elastic constants in GPa (atoms relaxed under strains of about 1%, x along a and y in the plane of a and b, averaged over magnetic domains): C₁₁ = 28.1, C₁₂ = 9.7, C₁₃ = 5.4, C₃₃ = 41.7, C₄₄ = 2.4.", "A polycrystal, by Hill's mean: bulk modulus 15.3 GPa, shear modulus 6.2 GPa, Young's modulus 16.4 GPa, Poisson's ratio 0.32. The crystal is so anisotropic that the mean is only a rough guide, since Reuss's and Voigt's bounds put the shear modulus between 4.5 and 8.0 GPa."]}, "run_times": {"this_calculation": ["r²SCANh relaxation in a fixed cell for the elastic constants, 7 runs (20 atoms, 4 k-points, spin-polarised): from 21 s (3 steps) to 57 s (4 steps) on 16 vCPUs, summing to 3.9 min."]}}